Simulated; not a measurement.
{"property": "adsorption energy", "adsorbate": "InMe3", "adsorbate_name": "trimethylindium", "adsorbate_formula": "C3H9In", "surface": "bare ZrN(100)", "series": ["Adsorption of the compounds MMe3 on bare ZrN(100), changing the central atom M", "Adsorption of InMe3 on the bare (100) faces of cubic nitrides and carbides, changing the compound"], "definition": "The energy of the slab with one adsorbate, less those of the relaxed clean slab and the free adsorbate, so that a negative one means binding. It has no zero-point, thermal or spin–orbit term.", "method": "Plane-wave PAW DFT, with a dipole correction and Gaussian smearing of 0.2 eV, extrapolated to none. r²SCAN+rVV10 relaxed the slabs at a cutoff of 570 eV with a shifted 2×2 mesh, and their energies are single points with a Γ-centred 3×3 mesh. rev-vdW-DF2 and vdW-DF2 each relaxed the lowest structure and its references again, with no search of its own (so a looser form may be lower in it) and with the slab scaled to its own lattice, at 510 eV (570 for vdW-DF2). The free adsorbate is in a box, at Γ with 0.01 eV of smearing, relaxed from a conformer that the learned potential OrbMol chose. The DFT code's cutoffs are the middle of a smooth edge, and its single points have its search for lower electronic states. The slab's runs have no spin.", "slab": "The slab was cut from the bulk crystal, with 4 atomic layers. The lowest 2 are held at the bulk's places. Its cell has 52 Zr and 52 N, and one adsorbate on one side, which is 0.73 per nm².", "search": "The learned potential PET-MAD with D3 and another learned potential proposed poses from 240 starts and 48 further moves. DFT took a few steps in 12 trials, and went on to relax 6. The search was for the whole molecule, and didn't look for its reactions, whose products may lie much lower. Starts were put in contact, so a barrier may lie between the gas and a structure here.", "known_errors": "Against 5 measured energies of small molecules on RuO₂, IrO₂ and TiN, r²SCAN+rVV10 failed our check. It missed them by 0.47 eV on average (41% of their mean), mostly binding too strongly. The other methods' errors in the energies were 31% in rev-vdW-DF2, 17% in vdW-DF2 and 36% in RPBE. None of those adsorbates had In. Against the RPA on its own structures, on Cu, Ru, Mo and TiN, r²SCAN+rVV10 bound molecules more strongly by 0.42 eV on average (44%, in 38 cases), and atoms and radicals by 0.45 eV (12%, in 17). rev-vdW-DF2 did so by 21% and 13%. In 70 random cases, two searches that were at least as thorough as this one differed by over 0.05 eV in five (by up to 1.2 eV, or about 50%), and in a sixth only one of them found a minimum with the molecule whole. So a lower structure is missed in a few per cent or more. In 25 cases, 1.3 to 2 times the area moved the energy by 0.02 eV on average (1%), and 0.19 at most. On ten metallic faces two more held layers moved CO's and O's energies by 0.06 eV on average (2%), and by 0.13 at most.", "adsorption_energy_eV": {"r²SCAN+rVV10": -1.89, "rev-vdW-DF2": -1.51, "vdW-DF2": -1.07}, "agreement": "The 3 functionals agree on the sign. They span 0.82 eV, or 43% of r²SCAN+rVV10's value.", "lower_product_from_another_start": {"about": "So in r²SCAN+rVV10 the whole adsorbate is at best metastable. The barrier to this wasn't calculated and may be high, and other products may lie lower.", "binding": "It is split into C2H6In (bonded to the surface's N and Zr) and CH3 (bonded to the surface's Zr). Within the adsorbate 1 In–C bond opened.", "energy_from_the_same_zero_eV": {"r²SCAN+rVV10": -2.29, "rev-vdW-DF2": -1.75, "vdW-DF2": null}, "why_null": {"vdW-DF2": "It didn't keep this form in that functional. It is split into In (bonded to the surface's Zr) and 3 × CH3 (bonded to the surface's Zr). Within the adsorbate 3 In–C bonds opened."}}, "log10_of_the_desorption_rate_per_s": {"about": "Only an estimate, which takes the binding energy for the barrier. Its prefactor of 1e16 per second is assumed, and could be off by two or three powers of ten. Each 0.1 eV of error in the energy is about another, and r²SCAN+rVV10 mostly binds too strongly, so the true rate is probably higher, and may lie outside the range. A reaction may come first.", "150 °C": {"r²SCAN+rVV10": -7, "range_over_the_functionals": [-7, 3]}, "300 °C": {"r²SCAN+rVV10": -1, "range_over_the_functionals": [-1, 7]}}, "in_r²SCAN+rVV10": {"geometry": {"about": "A bond here is a distance within 0.4 Å of the sum of two covalent radii, or 0.3 Å with H.", "binding": "Its In is bonded to 1 N of the surface; 1 of its C is bonded to 1 Zr of the surface.", "bonds_to_the_surface": {"adsorbate In (which had bonds to 3 C) to surface N (which had bonds to 5 Zr)": {"ang": [2.29], "bond_index_ICOBI": [0.46]}, "adsorbate C (which had bonds to 3 H and 1 In) to surface Zr (which had 5 N among its neighbours)": {"ang": [2.81], "bond_index_ICOBI": [0.14]}}, "height_of_its_lowest_In_over_the_outermost_N_and_Zr_ang": 2.38, "its_most_changed_bonds_free_and_adsorbed_ang": {"In–C": [[2.169, 2.238], [2.169, 2.207], [2.169, 2.203]], "C–H": [[1.09, 1.102], [1.091, 1.101], [1.091, 1.098], [1.089, 1.093]]}, "angles_free_and_adsorbed_deg": {"at its bonded In": [[119.3, 120.0, 120.7], [107.0, 111.2, 124.7]]}, "largest_move_in_the_slab_but_for_H_ang": {"Zr": 0.07}, "shortest_distance_to_its_periodic_images_ang": 6.15}, "parts_of_the_energy_eV": {"straining_the_slab": 0.1, "straining_the_adsorbate": 0.42, "between_its_periodic_images_without_the_slab": 0.0, "joining_the_two_in_those_shapes": -2.41}, "rVV10's_term_within_the_whole_eV": -0.54, "bader_charges_e": {"net_on_the_adsorbate's_atoms": -0.23, "at_its_closest_bonds_before_and_after": {"adsorbate In (which had bonds to 3 C)": [1.23, 1.23], "surface N (which had bonds to 5 Zr)": [-1.93, -1.92], "adsorbate C (which had bonds to 3 H and 1 In)": [-0.38, -0.47], "surface Zr (which had 5 N among its neighbours)": [1.99, 2.01]}}, "dipole_of_the_free_adsorbate_debye": 0.01, "work_function_clean_and_covered_eV": [2.29, 2.35], "d_band_centre_of_the_clean_site_from_the_fermi_level_eV": {"Zr": 1.4}, "structure": {"about": "In Å, from the slab's nearest atom, with z along the outward normal.", "cell_ang": [[11.67, 0.0, 0.0], [0.0, 11.67, 0.0], [0.0, 0.0, 28.0]], "adsorbate": ["In 0.09 -0.29 2.27", "C -1.96 0.24 2.89", "H -2.04 -0.05 3.94", "H -2.75 -0.33 2.38", "H -2.19 1.30 2.79", "C 1.90 0.83 2.83", "H 2.10 0.55 3.87", "H 1.77 1.91 2.78", "H 2.84 0.58 2.30", "C 0.35 -2.48 2.67", "H 0.91 -2.43 3.60", "H -0.64 -2.91 2.88", "H 0.90 -3.22 2.07"], "nearest_atoms_of_the_slab": ["N 0.00 0.00 0.00", "Zr 0.46 -2.31 -0.13", "N 0.91 -4.51 -0.06", "Zr 2.29 0.46 -0.15", "Zr -2.28 -0.45 -0.16", "N 4.50 0.90 -0.04", "N -2.70 1.80 -0.06", "N 1.80 2.70 -0.06", "N -4.49 -0.90 -0.03", "N 2.71 -1.81 -0.05", "N -1.80 -2.71 -0.05", "Zr 3.16 -4.05 -0.19", "Zr -0.45 2.28 -0.19", "Zr -1.35 -4.96 -0.18", "Zr -4.94 1.34 -0.18", "Zr 4.04 3.14 -0.18", "Zr 4.95 -1.36 -0.18"]}}, "as_the_other_functionals_relaxed_it": {"rev-vdW-DF2": {"lattice_longer_by_percent": 0.0, "bond_from_its_In_to_N_ang": 2.33}, "vdW-DF2": {"lattice_longer_by_percent": 2.4, "binding": "Its In is bonded to 1 N of the surface.", "bond_from_its_In_to_N_ang": 2.46}}, "orbital_levels_from_the_vacuum_eV": {"about": "An empty level within 1.2 eV of the vacuum is left out.", "r²SCAN+rVV10": {"free_adsorbate": {"highest_filled": -6.04, "lowest_empty": -1.29}}}, "runs_below": "They are those on the slab with its adsorbate, and any that ran out of memory. The references' had like inputs, and are left out with their warnings. The first steps were stopped after six on purpose, which the DFT code can call a failure.", "run_times": ["relaxations with a learned potential, and not DFT (117 atoms): 31 s on one shared H100.", "search for poses with the learned potential PET-MAD-S 1.6.0 and D3 (117 atoms): 1,130 s on 16 vCPUs (AMD EPYC).", "r²SCAN+rVV10 first steps from several poses in the DFT code, 4 runs (117 atoms): 586 to 2,058 s each on 8 vCPUs (AMD EPYC, Intel Xeon).", "r²SCAN+rVV10 relaxation, 6 runs (117 atoms): 120 to 2,755 s each on 8 vCPUs (AMD EPYC, Intel Xeon).", "r²SCAN+rVV10 single point, 2 runs (117 atoms): 384 to 417 s each on 16 vCPUs (AMD EPYC, Intel Xeon).", "rev-vdW-DF2 relaxation, 2 runs (117 atoms): 446 to 627 s each on 8 vCPUs (AMD EPYC, Intel Xeon).", "rev-vdW-DF2 single point, 2 runs (117 atoms): 77 to 189 s each on 16 vCPUs (AMD EPYC, Intel Xeon).", "vdW-DF2 relaxation, 2 runs (117 atoms): 323 to 671 s each on 8 vCPUs (AMD EPYC).", "vdW-DF2 single point, 2 runs (117 atoms): 119 to 122 s each on 16 vCPUs (AMD EPYC, Intel Xeon)."]}